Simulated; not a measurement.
{"formula": "Zn2BeO3", "space_group": "Imm2", "property": "point defect", "of": {"defect": "Zn vacancy"}, "method": {"name": "HSE06 supercell at one k-point, with the atoms held where r²SCAN left them after a search in PBEsol, and corrected for its size", "program": "VASP 6.6.1, with our DFT code for the band gap and the permittivities, and pydefect 0.10.1 for the correction", "known_error": "This sort of defect wasn't checked systematically, but donors' levels deeper than 0.1 eV were 0.3 eV from measured ones on average, and anion vacancies' 0.5 eV; it binds localised holes less deeply than our study in r²SCAN, by up to 2 eV in the widest gaps."}, "notes": ["Charges from +4 to −2 were calculated, in a supercell of 96 atoms whose images lie 10.6 Å apart. There, at one mean-value k-point, away from Γ, VASP relaxed 40 defect structures with PBEsol, and then, with r²SCAN, the best at each charge that the defect held. A relaxation stops, often at its first step in the second functional, once it is predicted to gain under 4 meV more in the first or 8 meV in the second, and that gain is counted. One that runs out of steps may have up to 50 meV left. The size correction (after Kumagai and Oba) uses a static permittivity of 8.0 to 10.5 by axis.", "VASP then ran HSE06 on six of the defect's structures and on the perfect cell, with the atoms held. Those are the states that were stable in r²SCAN or might become so, and the hybrid hasn't tested any other charge. The valence-band top is the perfect cell's highest level, moved by r²SCAN's step from its k-point to the true top, and the gap of 3.6 eV is HSE06's by our DFT code.", "At a charge of 0 or above, the vacancy's holes can bond the anions around it in many ways. So further starting structures brought those anions together, or moved one towards the empty site. The most promising new structures, if any, were also relaxed in r²SCAN, and count where it finds them clearly lower. A still lower one isn't ruled out.", "Only the nearest neighbours are listed, so longer bonds may be left out.", "The remaining notes are on the crystal's structure and ground state.", "The gap of an oxide of Zn, Cd, In or tetravalent Sn in r²SCAN is often half the real one."], "caution": "Some of these results are doubtful; see the notes after them.", "values": {"host_band_gap_eV": 3.57, "stable_charges": [2, -1, -2], "further_charges_may_be_stable": true, "transition_levels": [{"charges": "+2/-1", "above_valence_band_eV": 0.82, "below_conduction_band_eV": 2.75}, {"charges": "-1/-2", "above_valence_band_eV": 1.35, "below_conduction_band_eV": 2.22}]}, "structure": {"cell": {"a": 2.985, "b": 9.104, "c": 4.371}, "sites": [["Zn", "4d", 0, 0.3382, 0], ["Be", "2a", 0, 0, 0.0028], ["O", "2b", 0, 0.5, 0.298], ["O", "4d", 0, 0.1483, 0.2114]], "relaxed_in": "r²SCAN", "starting_structure": "a calculated one from the Alexandria database"}, "ground_state": {"method": "r²SCAN", "program": "our DFT code", "energy_above_hull_meV_per_atom": 64, "magnetic_order": "none"}, "notes_on_the_results": {"notes": ["As the Fermi level rises through the gap, the defect's charge goes from +2 to −1, then −2. (+2/−1) lies 0.82 eV above the valence-band top and 2.75 eV below the conduction-band bottom. It takes more than one electron at once (negative U), and there the charge +1 lies 0.08 eV higher and 0 lies 0.40 eV higher. (−1/−2) lies 1.35 eV above the valence-band top and 2.22 eV below the conduction-band bottom.", "Counting from the valence-band top, the study from r²SCAN's energies, in the same gap, has (+2/−1) unsettled at 0.60 eV; (−1/−2) at 1.76 eV. That study's energy at a charge of −1 isn't plain r²SCAN's, whose self-interaction tends to spread a carrier. The trapped hole's energy is taken from its orbital, as calculated in the same structure without that carrier. Not all of that study's levels are settled.", "At a charge of −2, its 4 nearest O (at first 1.96 Å away) move about 0.1 Å outwards. At a charge of −1, with one unpaired electron and 77% of the atoms' spin on one O, its 4 nearest O (at first 1.96 Å away) move about 0.1 Å outwards. At a charge of +2, one O atom nearby moves 2.1 Å, into the empty site, and then has 2 O at 1.48 Å.", "At a charge of +2, HSE06 leaves a force of 1.1 eV/Å, net of any in the perfect cell, on an atom, so that state might gain up to some tenths of an eV by relaxing. With self-interaction taken out, the study in r²SCAN traps a hole 1.76 eV from the valence-band top, at a charge of −1. Methods can differ by half an eV or more on such a carrier, even on one structure.", "HSE06 often makes so wide a gap too narrow, by a few tenths of an eV or, in the widest, by over 2 eV, so levels may lie further from one edge or both than is given, and one just inside the true gap may be missed."]}, "run_times": {"this_property": ["Our DFT code, r²SCAN single point (6 atoms, 144 k-points): 5 s on 4 vCPUs (Intel Xeon 6975P-C).", "Our DFT code, HSE06 single point (6 atoms, 144 k-points): 10 s on 16 vCPUs (AMD EPYC).", "Our DFT code, r²SCAN single point with band energies (6 atoms, 384 k-points, bands at 4 k-points): 4 s on 4 vCPUs (AMD EPYC).", "Our DFT code, r²SCAN DFPT Γ-point phonons, permittivity and Born charges with their ground state (6 atoms, 243 k-points, further k-points of its own for the field's response): 36 s on 4 vCPUs (Intel Xeon 6975P-C).", "pydefect, finite-size charge corrections, 49 runs: 2 to 7 s each on 4 vCPUs (AMD EPYC), summing to 2.2 min.", "Its runs, timed or not, include those on the perfect crystal, and the semilocal search for the defect's structures."]}}